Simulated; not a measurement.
{"formula": "MgMnCrS4", "space_group": "C2/c", "property": "relaxed structure and formation energy", "method": {"name": "r²SCAN", "program": "dft", "known_error": "On compounds other than oxides and halides in our tests, it missed measured formation enthalpies by 0.06 eV per atom and volumes by 1.6% on average. Its competing phases and elements may have used any of our builds. Put on one zero, their energies agreed within 0.13 meV per atom in nine of ten, but about one magnetic run in fifty ended in another state."}, "notes": ["A learned potential took the relaxation's first steps, and DFT finished it. No distortion of lower symmetry was looked for, except any that an order of spins or orbitals brings, so the crystal may be unstable against one.", "The hull is built from a list of measured and predicted phases of these elements, in the same method. Most of those were relaxed by a learned potential and then loosely by DFT, which in a few left the potential's cell as it was.", "In our tests the cohesive energies of 22 transition metals missed by 0.4 eV per atom on average, and a compound carries its elements' errors in proportion.", "A label such as S1 counts that element's sites, in the structure's order.", "r²SCAN can choose the wrong magnetic order, or give one to a crystal that really has none."], "caution": "Some of these results are doubtful; see the notes after them.", "values": {"formation_energy_eV_per_atom": -1.154, "energy_above_hull_meV_per_atom": 46, "cohesive_energy_eV_per_atom": 4.05, "band_gap_eV": 0.11, "gap_is_direct": false, "least_direct_gap_eV": 0.21, "density_g_per_cm3": 3.23, "volume_Å3_per_atom": 19.07, "magnetic_order": "antiferromagnetic", "kind_of_order_is_decided_in_this_method": true, "net_moment_μB_per_formula_unit": 0.0, "dimensions_of_bonding": 3, "is_polar": false, "nearest_neighbours_Å": {"Mn–S": 2.35, "Cr–S": 2.41, "Mg–S": 2.41}, "neighbours": {"Mg": "4 S (2 at 2.41 and 2 at 2.44 Å) [MgS₄ tetrahedron, angles 106 to 113°]", "Mn": "6 S (2 at 2.35, 2 at 2.43 and 2 at 2.60 Å) [MnS₆ octahedron, uneven bonds, angles 82 to 98°]", "Cr": "6 S (2 at 2.41, 2 at 2.43 and 2 at 2.44 Å) [CrS₆ octahedron, angles 84 to 96°]", "S1": "2 Mn at 2.35 and 2.60 Å, 1 Mg at 2.41 Å and 1 Cr at 2.41 Å", "S2": "2 Cr at 2.43 and 2.44 Å, 1 Mn at 2.43 Å and 1 Mg at 2.44 Å"}, "shortest_distances_of_other_pairs_Å": {"Mn–Cr": 3.55, "Cr–Cr": 3.6, "Mn–Mn": 3.65}, "lowest_mixture_of_other_formulas": [{"formula": "MnCr2S4", "space_group": "Fd-3m", "share_of_atoms": 0.5, "formation_energy_eV_per_atom": -1.108, "structure_is_from": "the Materials Project"}, {"formula": "MgS", "space_group": "Fm-3m", "share_of_atoms": 0.286, "formation_energy_eV_per_atom": -1.677, "structure_is_from": "the Materials Project"}, {"formula": "MnS2", "space_group": "P-3m1", "share_of_atoms": 0.214, "formation_energy_eV_per_atom": -0.782, "structure_is_by_analogy": true}], "energy_above_that_mixture_meV_per_atom": 46}, "structure": {"cell": {"a": 9.916, "b": 10.181, "c": 7.207, "beta": 132.79}, "sites": [["Mg", "4e", 0, 0.378, 0.25], ["Mn", "4c", 0.25, 0.25, 0], ["Cr", "4a", 0, 0, 0], ["S", "8f", 0.0087, 0.2366, 0.99], ["S", "8f", 0.224, 0.0123, 0.9604]], "relaxed_in": "r²SCAN", "before_relaxation": {"source": "a calculated one from the Materials Project", "space_group": "Imma", "cell": {"a": 7.252, "b": 7.259, "c": 10.259}, "sites": [["Mg", "4e", 0, 0.25, 0.6263], ["Mn", "4c", 0.25, 0.25, 0.25], ["Cr", "4a", 0, 0, 0], ["S", "8h", 0, 0.0227, 0.2353], ["S", "8i", 0.2219, 0.25, 0.0102]]}}, "notes_on_the_results": {"notes": ["The crystal's relaxation began in space group Imma with 14 atoms in the primitive cell, and didn't keep that symmetry.", "Through its 4 S, Mg shares corners with 6 Mn and 6 Cr. Through its 6 S, Mn shares edges with 2 Mn and 4 Cr, and corners with 6 Mg. Through its 6 S, Cr shares edges with 4 Mn and 2 Cr, and corners with 6 Mg.", "The formation energy is relative to hcp Mg, antiferromagnetic δ-Mn (lower in r²SCAN than its usual form), antiferromagnetic bcc Cr and orthorhombic S₈.", "Another structure of this formula, one from the Materials Project in space group Imma, lies 1 meV per atom above the crystal, which counts as a tie, and has nearly the same volume.", "Against the structure on which the magnetic orders were first compared, the lowest one's relaxation strains the crystal by up to 4.0% and shifts atoms by up to 0.11 Å.", "The band gap is indirect, from a point near k = (0.46, 0.02, −0.22) to a point near k = (0.98, 0.04, −0.29). The least direct gap lies at a point near k = (0.98, 0.04, −0.29). Here k is in the reciprocal axes of the conventional cell.", "Calculated moments can open a gap as narrow as this crystal's in one that is really a metal, as r²SCAN's do in TaSe₂, though a real gap may also be wider."]}, "run_times": {"relaxation_and_ground_state": ["The learned potential PET-OMat, first guess at the structure, which DFT may not use (14 atoms): 10 s on 4 vCPUs (AMD EPYC).", "r²SCAN single point (14 atoms, 48 k-points, spin-polarised): 18 s on 4 vCPUs (AMD EPYC).", "r²SCAN single point, 19 runs (spin-polarised): from 10 s (14 atoms, 200 k-points, light settings) to 31 s (28 atoms, 108 k-points, light settings) on 16 vCPUs (AMD EPYC), summing to 6.9 min.", "r²SCAN relaxation, 4 runs (spin-polarised): from 24 s (14 atoms, 144 k-points, 7 steps) to 81 s (28 atoms, 72 k-points, 9 steps) on 16 vCPUs (AMD EPYC), summing to 3.2 min.", "r²SCAN single point with band energies, 4 runs (14 atoms, 144 k-points, spin-polarised): from 20 s (bands at 15 k-points) to 41 s (bands at 252 k-points) on 16 vCPUs (AMD EPYC), summing to 1.8 min.", "Together these used 3.2 vCPU-hours."]}}